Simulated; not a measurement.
{"formula": "SrSnS3", "space_group": "Pnma", "property": "doping limits", "method": {"name": "r²SCAN supercells of the charged native defects, at one k-point, corrected for their size, and set against HSE06's band edges", "program": "VASP 6.6.1, with our DFT code for the band edges and the permittivity, and pydefect 0.10.1 for the correction", "known_error": "Where two crystals' limits differed by 0.75 eV or more, the one with the lower value had reached the higher measured carrier density in 26 of 26 p-type pairs, mostly against three oxides, and 36 of 47 n-type ones, and in wide gaps the limits can be too hopeful by 0.7 eV or more."}, "notes": ["The limits are from vacancies of Sr, Sn and S; interstitial Sr, Sn and S; the antisites S on Sr, S on Sn, Sr on S, Sn on Sr, Sr on Sn and Sn on S. Net charges are in brackets, with any spin. With its electrons paired, each is taken at its usual charges, or, if it has none, at growing charges of both signs, up to one that is too great for it, and beyond 4 only as far as its ions' full charges lead. Unpaired electrons are tried where one of those states has a level for them. A listed state needn't be the defect's stable one anywhere in the gap, and at a high charge may include carriers that the host traps beside it. The supercell has 80 atoms, and its images lie 11.4 Å apart. There, at one mean-value k-point, away from Γ, VASP relaxed 76 defect structures with PBEsol, and then, with r²SCAN, each defect's best at each charge that it held. A relaxation stops, often at its first step in the second functional, once it is predicted to gain under 4 meV more in the first or 8 meV in the second, and that gain is counted. One that runs out of steps may have up to 50 meV left. The size correction (after Kumagai and Oba) uses a static permittivity of 14 to 20 by axis.", "A limit is the Fermi level at which the first of these native defects costs nothing, and says nothing of whether a dopant dissolves or is shallow.", "The remaining notes are on the crystal's structure and ground state.", "The gap in r²SCAN is typically 20 to 30% too narrow, by our tests."], "structure": {"cell": {"a": 8.336, "b": 3.888, "c": 14.179}, "sites": [["Sr", "4c", 0.0754, 0.25, 0.1769], ["Sn", "4c", 0.3278, 0.25, 0.9422], ["S", "4c", 0.2039, 0.25, 0.785], ["S", "4c", 0.3472, 0.25, 0.5047], ["S", "4c", 0.4737, 0.25, 0.1043]], "relaxed_in": "r²SCAN", "starting_structure": "a calculated one from the Materials Project"}, "values": {"host_band_gap_eV": 1.61, "p_type_limit_above_valence_band_eV": 0.31, "n_type_limit_below_conduction_band_eV": -0.22, "growth_for_these_limits": "the best for each doping"}, "ground_state": {"method": "r²SCAN", "program": "our DFT code", "energy_above_hull_meV_per_atom": 4, "magnetic_order": "none"}, "notes_on_the_results": {"notes": ["Aligned by the mean electrostatic potential, HSE06's valence-band top lies 0.36 eV below r²SCAN's, and its conduction-band bottom 0.12 eV above r²SCAN's, whose gap is 1.12 eV with the supercell's settings. These values leave out spin–orbit coupling, which hardly changes the ground state's gap. The chemical potentials are bounded by the crystal's competing phases, calculated in our DFT code with r²SCAN at 0 K. Any lower form of its own formula is ignored. These energies put the crystal 4 meV per atom above its competing phases of other formulas, which is within the functional's error, so it is taken as level with them, which narrows the chemical potentials' range or fixes them.", "p-type limit: 0.31 eV, counted from the valence-band top into the gap. With the Fermi level there, the S vacancy (2+) costs nothing. This is with chemical potentials, counted from the elements at 0 K, of −4.86 eV for Sr, −1.16 eV for Sn and −0.16 eV for S, in equilibrium with solid SnS₂ from the Materials Project, solid Sr₂SnS₄ (structure by analogy) and solid Sr₂SnS₅ (structure by analogy). The limit depends on how stable solid Sr₂SnS₄ and solid Sr₂SnS₅ really are, for which only a predicted structure was used.", "In that growth, with the Fermi level at the valence-band top, the formation energies, in the order in which the donors would pin it, are −0.63 eV for the S vacancy (2+), 0.73 eV for interstitial Sn (4+), 1.25 eV for Sr on S (4+), 1.08 eV for interstitial Sn (3+, spin 1/2), 1.81 eV for S on Sr (4+), 1.47 eV for S on Sr (3+, spin 1/2), 2.09 eV for Sr on S (3+, spin 1/2), 1.49 eV for interstitial Sn (2+), 1.82 eV for S on Sr (2+), 2.69 eV for interstitial Sr (2+), 2.74 eV for Sr on S (2+), 1.64 eV for S on Sr (+, spin 1/2) and 1.76 eV for S on Sn (+, spin 1/2). Where a defect costs more at a greater charge, by these energies it never takes that charge with the Fermi level in the gap. Around the S vacancy (2+), its 2 nearest Sn (at first 2.59 Å away) move about 0.4 Å outwards.", "n-type limit: −0.22 eV, counted from the conduction-band bottom into the gap, and so inside the band. Only with the Fermi level there would the Sr vacancy (2−) cost nothing. By HSE06's edges that is too near the edge to tell whether n-type doping is hindered. This is with chemical potentials, counted from the elements at 0 K, of −4.53 eV for Sr, −0.49 eV for Sn and −0.49 eV for S, in equilibrium with solid SnS₂ from the Materials Project, solid Sr₂SnS₄ (structure by analogy) and solid Sn₂S₃ from the Materials Project. The limit depends on how stable solid Sr₂SnS₄ really is, for which only a predicted structure was used.", "In that growth, with the Fermi level at the conduction-band bottom, the formation energies, in the order in which the acceptors would pin it, are 0.43 eV for the Sr vacancy (2−), 2.59 eV for the Sn vacancy (4−), 1.35 eV for Sr on Sn (2−), 1.54 eV for the S vacancy (2−), 2.67 eV for the Sn vacancy (3−, spin 1/2), 2.07 eV for S on Sr (2−), 2.58 eV for Sn on S (2−), 1.63 eV for the S vacancy (−, spin 1/2), 1.80 eV for the Sr vacancy (−, spin 1/2), 4.75 eV for Sr on S (2−), 2.42 eV for S on Sr (−, spin 1/2), 2.46 eV for Sr on Sn (−, spin 1/2), 2.64 eV for Sn on S (−, spin 1/2) and 4.73 eV for Sr on S (−, spin 1/2). Where a defect costs more at a greater charge, by these energies it never takes that charge with the Fermi level in the gap. Around the Sr vacancy (2−), its 9 nearest S (at first 3.08 to 3.48 Å away) move about 0.1 Å outwards.", "S on Sn (2+), Sn on Sr (2+) and Sn on Sr (+) are left out, since each doesn't hold that charge here, and takes electrons from the valence band or from distant atoms. Interstitial S (2−), interstitial S (−), S on Sr (4−), S on Sr (3−), Sr on S (4−) and Sr on S (3−) are left out, since each doesn't hold that charge here, and gives electrons to the conduction band or to distant atoms. Whether a defect holds a charge was tested only in PBEsol or r²SCAN, so a state that is left out might be held with the Fermi level between r²SCAN's band edge and HSE06's. Both limits lie beyond r²SCAN's own band edges, so such a state could pin the Fermi level sooner. A hole or an electron in a wide orbital that is made of a band's own states is taken to move with that band's edge from r²SCAN to HSE06. The formation energies above include that change, which is 0.72 eV for S on Sr (2+), 0.72 eV for S on Sr (4+), 0.36 eV for S on Sr (+, spin 1/2), 0.36 eV for S on Sr (3+, spin 1/2), 0.36 eV for the Sr vacancy (−, spin 1/2) and 0.36 eV for Sr on Sn (−, spin 1/2)."]}, "run_times": {"this_property": ["Our DFT code, r²SCAN single point (20 atoms, 24 k-points): 17 s on 4 vCPUs (AMD EPYC).", "Our DFT code, HSE06 single point with band energies (20 atoms, 32 k-points, bands at 4 k-points): 2.6 min on 32 vCPUs (AMD EPYC).", "Our DFT code, r²SCAN single point with band energies (20 atoms, 42 k-points, bands at 4 k-points): 23 s on 4 vCPUs (AMD EPYC).", "Our DFT code, r²SCAN DFPT Γ-point phonons, permittivity and Born charges with their ground state (20 atoms, 60 k-points, further k-points of its own for the field's response): 1.7 min on 16 vCPUs (AMD EPYC).", "pydefect, finite-size charge corrections, 103 runs: 2 to 3 s each on 4 vCPUs, summing to 4.0 min.", "Its runs, timed or not, include those on the perfect crystal, and any on an element, but not those behind its hull of competing phases."]}}